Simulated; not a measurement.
{"formula": "HfZr3CN3", "space_group": "Pm-3m", "property": "optical response and colour of a metal", "method": {"name": "r²SCAN", "program": "dft", "known_error": "In our tests on 21 metals, its reflectance near 633 nm missed the measured one by 4 percentage points in the median, but by 19 to 28 in copper, TiN and AuAl₂, and in an earlier test by 38 in VN."}, "notes": ["The spectrum is that of independent particles, without local fields or spin–orbit coupling. The free electrons' damping isn't calculated, but taken as 0.1 eV. The transitions between bands are smeared by 0.1 eV, and their lifetimes, which would smooth peaks and dips, are left out.", "A reflectance is a flat surface's at normal incidence, and the colour is that of its mirror reflection in daylight. They and ε are means over polarisations. The film is free-standing and has that mean ε, and the sunlight is AM1.5G. The sphere is far smaller than the wavelength, and a value for a range is a mean over photon energy. The dip is the lowest clear local minimum from 390 to 750 nm, and its place is only rough.", "The lowest plasmon is taken as the first energy at which ε₁ rises through zero with an ε₂ under 2, or under 5 if that zero is sharp. The strongest peak of energy loss can lie far higher."], "values": {"unscreened_plasma_energy_of_free_electrons_eV": 7.15, "lowest_plasmon_eV": 2.66, "interband_onset_eV": null, "width_of_clear_window_above_plasmon_eV": 0.0, "reflectance_percent": {"450 nm": 12, "550 nm": 80, "633 nm": 85, "650 nm": 86}, "permittivity_at_633_nm": {"ε1": -9.6, "ε2": 2.8}, "dip_in_reflectance": {"wavelength_nm": 440, "reflectance_percent": 12}, "interband_ε2": {"0.5 eV": 78, "0.75 eV": 17, "1 eV": 5.8, "1.25 eV": 3.3, "1.5 eV": 3.0, "2 eV": 1.9, "3 eV": 2.4, "5 eV": 7.0}, "plasmonic_quality_−ε1/ε2_at_633_nm": 3.5, "colour_CIELAB": {"L*": 90, "a*": -10, "b*": 66, "C*": 67}, "sunlight_absorbed_by_an_opaque_piece_percent": 24, "daylight_through_a_10_nm_film_percent": 75, "absorption_of_a_small_sphere_in_water_um2_per_um3": {"400 to 700 nm": 45, "700 to 1350 nm": 1.9}, "mean_interband_ε2_from_800_to_2500_nm": 14}, "structure": {"cell": {"a": 4.602}, "sites": [["Hf", "1a", 0, 0, 0], ["Zr", "3c", 0, 0.5, 0.5], ["C", "1b", 0.5, 0.5, 0.5], ["N", "3d", 0.5, 0, 0]], "relaxed_in": "r²SCAN", "starting_structure": "a calculated one, made by putting other elements into a structure from the Materials Project or the Crystallography Open Database and relaxing it with the learned potential PET-OMat"}, "ground_state": {"method": "r²SCAN", "program": "dft", "energy_above_hull_meV_per_atom": 30, "magnetic_order": "none"}, "notes_on_the_results": {"notes": ["With the transitions between bands, the lowest plasmon lies at 2.66 eV, where the mean ε₁ rises through zero and ε₂, with the free electrons' part, is 1.7.", "Up to 8 eV, the mean ε₂ of the transitions between bands has a local peak of 9.1 at 5.6 eV. It is already over 1 at 0.3 eV, the lowest energy that is looked at, so no onset is given. It is over 1 at the plasmon, so no clear window, in which it would stay under 1, opens there.", "Between 0.5 and 5 eV, a small sphere of it in water absorbs with its most prominent peak at 2.35 eV, where its cross-section for each volume is 174 μm² per μm³ and ε is −3.5 + 1.4i. The sphere's plasmon needs ε₁ near −3.5 and a small ε₂."]}, "run_times": {"this_property": ["r²SCAN single point with independent-particle optics (8 atoms, 686 k-points, 97 bands, k·p interpolation between the k-points): 35 s on 4 vCPUs (AMD EPYC)."]}}